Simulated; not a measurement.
{"formula": "Pd5B2", "space_group": "C2/c", "property": "Raman spectrum", "method": {"name": "harmonic modes at Γ, from force constants by perturbation theory in r²SCAN", "program": "The DFT code, with our own scripts for the modes and their symmetries", "known_error": "In our tests on 8 metals, half of 23 measured Raman lines were met within 2.1%, but three were 13 to 15% off."}, "notes": ["Only a few kinds of bond are examined in naming a mode's motion, so it may also stretch others.", "The lines' areas aren't calculated.", "The k-points can move a metal's low modes far: in our tests a denser mesh raised one by half in one metal, and made a large imaginary one real in another."], "caution": "Some of these results are doubtful; see the notes after them.", "structure": {"cell": {"a": 12.866, "b": 4.96, "c": 5.492, "beta": 97.11}, "sites": [["Pd", "4e", 0, 0.0689, 0.25], ["Pd", "8f", 0.0962, 0.4089, 0.9193], ["Pd", "8f", 0.2121, 0.0708, 0.3149], ["B", "8f", 0.1144, 0.2014, 0.5782]], "relaxed_in": "r²SCAN", "starting_structure": "a measured one from the Crystallography Open Database"}, "values": {"lines_allowed_by_symmetry": 21, "strongest_line_cm-1": null, "strongest_line_percent_of_area": null, "strongest_line_efficiency_1e-9_per_cm_per_sr": null, "total_efficiency_1e-9_per_cm_per_sr": null, "lines": [{"frequency_cm-1": 73, "symmetry": "Ag", "kinetic_energy_and_motion": "Pd 100%"}, {"frequency_cm-1": 102, "symmetry": "Bg", "kinetic_energy_and_motion": "Pd 99%"}, {"frequency_cm-1": 104, "symmetry": "Ag", "kinetic_energy_and_motion": "Pd 99%"}, {"frequency_cm-1": 109, "symmetry": "Bg", "kinetic_energy_and_motion": "Pd 100%"}, {"frequency_cm-1": 110, "symmetry": "Ag", "kinetic_energy_and_motion": "Pd 99%"}, {"frequency_cm-1": 126, "symmetry": "Bg", "kinetic_energy_and_motion": "Pd 96%"}, {"frequency_cm-1": 141, "symmetry": "Ag", "kinetic_energy_and_motion": "Pd 99%"}, {"frequency_cm-1": 144, "symmetry": "Ag", "kinetic_energy_and_motion": "Pd 98%"}, {"frequency_cm-1": 163, "symmetry": "Bg", "kinetic_energy_and_motion": "Pd 92%"}, {"frequency_cm-1": 170, "symmetry": "Ag", "kinetic_energy_and_motion": "Pd 99%"}, {"frequency_cm-1": 171, "symmetry": "Bg", "kinetic_energy_and_motion": "Pd 99%"}, {"frequency_cm-1": 187, "symmetry": "Ag", "kinetic_energy_and_motion": "Pd 97%"}, {"frequency_cm-1": 193, "symmetry": "Bg", "kinetic_energy_and_motion": "Pd 93%"}, {"frequency_cm-1": 207, "symmetry": "Bg", "kinetic_energy_and_motion": "Pd 98%"}, {"frequency_cm-1": 229, "symmetry": "Bg", "kinetic_energy_and_motion": "Pd 86%"}, {"frequency_cm-1": 281, "symmetry": "Bg", "kinetic_energy_and_motion": "B 75%, Pd 25%; stretches Pd–B"}, {"frequency_cm-1": 381, "symmetry": "Ag", "kinetic_energy_and_motion": "B 98%; stretches Pd–B"}, {"frequency_cm-1": 408, "symmetry": "Bg", "kinetic_energy_and_motion": "B 91%; stretches Pd–B"}, {"frequency_cm-1": 438, "symmetry": "Ag", "kinetic_energy_and_motion": "B 95%; stretches Pd–B"}, {"frequency_cm-1": 508, "symmetry": "Ag", "kinetic_energy_and_motion": "B 98%; stretches Pd–B"}, {"frequency_cm-1": 512, "symmetry": "Bg", "kinetic_energy_and_motion": "B 98%; stretches Pd–B"}], "optical_modes_by_where_symmetry_allows_them": {"Raman": "10Ag + 11Bg", "infrared": "9Au + 9Bu"}}, "ground_state": {"method": "r²SCAN", "program": "dft", "energy_above_hull_meV_per_atom": 8, "magnetic_order": "none"}, "notes_on_the_results": {"notes": ["In r²SCAN the crystal has no gap, so any laser would be in resonance.", "A separate calculation of its harmonic spectrum, by frozen waves, found no imaginary mode at its own wavevectors."]}, "run_times": {"this_property": ["r²SCAN DFPT Γ-point phonons with their ground state (14 atoms, 540 k-points): 54 min on 16 vCPUs (AMD EPYC)."]}}